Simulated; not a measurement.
{"material": "amorphous SiO₂/largely crystalline HfO₂ with an oxide layer of 75% Pm and 25% Sn", "family": "dipole layers between amorphous silica and largely crystalline hafnia", "design": {"dopant": "Sn", "codopant": "Pm", "share": 75}, "added_cations_1e14_per_cm2": {"Pm": 5.44, "Sn": 1.81}, "method": "Learned potentials made this structure. NEP89 quenched the two films, and PET-MAD relaxed them, and then, with every mass set to 25 u, melted the middle of the stack at 5000 K, held it at 3200 K for 4.5 ps, cooled it to 1400 K in 9 ps and then to 100 K, and relaxed it. r²SCAN in our DFT code at 500 eV (PAW, Γ point, dipole correction) then relaxed it for up to 12 steps, towards 0.12 eV/Å. Atoms tagged 0 stayed where the potentials put them, and those tagged 2 moved as one body. The undoped stacks' and crystalline oxides' values were calculated beforehand in our DFT code, with the same PAW files. A threshold shift is the vacuum step of a blank, which is the same stack with a layer of HfO₂, less this stack's. The learned potential is poor for open 4f shells, so it melted La in place of Pm, and only the DFT relaxation tells the two apart. There Pm is trivalent, with its 4f electrons held in the core, so their levels are left out of the gap.", "check_against_measurements": "This method missed its check: for six elements, differences between mean shifts were 0.32 V off, where 0.25 was allowed and predicting no change gives 0.44. That supports a large change's direction, and not its size. The other quantities are unchecked. No measured shift was compared for Pm. No measured shift was compared for Sn.", "limits": "There is no silicon channel, gate metal or fixed charge, and the layer was put at the interface by hand. The potentials have no explicit long-range electrostatics. PET-MAD's energies favour large dipoles more than r²SCAN's do, so it probably exaggerates differences between layers. The slab's free faces can set its gap. The melt's height is fixed by an assumed volume for each oxide, which the added thickness mostly repeats.", "note": "This is one small glass. Its step scatters from glass to glass by 0.6 to 1.2 V, depending on the layer, so only the mean of many is a prediction. A state's shares are as our DFT code divides it among the atoms, and another division would give other shares.", "caution": "Some of these results are doubtful; see the notes after them.", "zero_of_the_shifts": "The blank only adds HfO₂ to HfO₂, which should shift nothing, yet its vacuum step lies 0.26 ± 0.05 V from that of the stack with no layer, for an unknown cause. So the zero of these shifts is unsure by about that much, and those from the blank were mostly more negative than the measured ones.", "threshold_shift_of_all_cells_V": {"mean": -0.425, "standard_error": 0.08, "cells": 123, "mean_from_the_stack_with_no_layer": -0.168}, "r2SCAN": {"vacuum_step_hafnia_less_silica_eV": -1.204, "slab_gap_eV": 3.641, "highest_filled_state_shares": {"Si": 0.01, "O": 0.94, "Hf": 0.0, "Pm": 0.05, "Sn": 0.0}, "lowest_empty_state_shares": {"Si": 0.03, "O": 0.56, "Hf": 0.17, "Pm": 0.07, "Sn": 0.18}, "threshold_shift_V": -0.938, "largest_force_left_eV_per_angstrom": 0.11, "dopants": {"Pm": {"effective_coordination_number": 4.91, "oxygen_bond_angstrom": 2.367, "share_of_its_oxygens_on_Si": 0.54, "share_of_its_oxygens_on_Hf": 0.38}, "Sn": {"effective_coordination_number": 5.06, "oxygen_bond_angstrom": 2.038, "share_of_its_oxygens_on_Si": 0.27, "share_of_its_oxygens_on_Hf": 0.45}}, "Si_O_Si_bridges": 40, "oxygens_on_one_Si": 16, "O_O_bonds": 0}, "structure_from_the_learned_potentials": {"cell_angstrom": [10.5, 10.5, 30.0], "elements": "Si Si O O O Si O Si Si O O Si O O Si O O O O O O Si O O Si Si Si Si O O O Si O O O O Si O Si O O O O O Si O O O Si O O Si O Si O O Si O O O Si O Si O O O O O Si O Si O Hf O Hf O O O O O O O O O Hf Hf Hf Hf O O O O O O O Hf Hf Hf O O O O O Hf Hf O O O O Hf O Hf O O O Hf O Hf Hf O Hf O O Hf O O O O Hf Hf Hf O Hf O O O O O Hf O Hf O O O O O O Pm O Pm Pm O O Pm Sn O O O Pm O O Pm O O Sn", "tags": "110100111011100001001011010000100110001000000011011111000101111100111011111111111121212121222112112221222221222212122122121212212121112121111222111111111111111111111", "positions_angstrom": [[3.876, 6.48, 17.333], [5.692, 7.488, 9.751], [6.332, 1.3, 5.464], [3.034, 5.587, 13.052], [5.314, 8.679, 8.671], [4.929, 1.329, 6.318], [5.35, 2.131, 11.11], [7.987, 4.068, 10.862], [2.298, 1.603, 13.682], [9.841, 3.925, 7.191], [6.706, 4.856, 11.346], [0.465, 9.856, 16.925], [9.334, 4.682, 11.596], [1.359, 10.039, 5.71], [8.41, 9.022, 7.658], [3.289, 8.158, 5.891], [5.456, 6.79, 6.687], [8.83, 4.038, 14.182], [3.045, 9.826, 7.904], [9.927, 9.384, 7.229], [4.416, 6.586, 10.3], [8.284, 3.799, 7.653], [2.952, 2.503, 10.069], [3.218, 1.248, 12.363], [10.483, 0.13, 6.356], [9.244, 8.171, 13.397], [7.74, 1.018, 6.238], [6.879, 6.454, 7.382], [4.402, 2.863, 6.398], [0.426, 1.409, 7.226], [1.364, 3.602, 11.827], [3.821, 6.833, 6.67], [3.861, 0.31, 5.627], [6.724, 1.251, 13.239], [6.131, 4.45, 14.502], [8.003, 7.577, 7.053], [0.567, 2.962, 7.617], [3.082, 6.84, 8.148], [1.696, 3.528, 10.258], [7.867, 2.301, 7.225], [8.279, 9.181, 9.25], [9.19, 0.723, 5.485], [6.716, 6.516, 9.001], [3.444, 5.372, 6.043], [4.472, 10.071, 8.677], [1.948, 3.514, 7.043], [0.793, 1.157, 13.491], [4.096, 0.058, 10.17], [2.856, 9.693, 6.273], [2.51, 6.508, 16.42], [7.994, 2.494, 11.373], [3.38, 5.763, 9.302], [6.518, 8.09, 11.008], [9.466, 5.113, 13.163], [8.104, 3.951, 9.244], [0.556, 2.949, 9.235], [3.469, 4.04, 6.993], [0.547, 5.219, 13.677], [7.447, 10.14, 7.02], [0.304, 8.257, 13.749], [6.741, 1.515, 11.661], [9.196, 3.788, 17.064], [1.907, 4.453, 13.131], [2.482, 3.214, 14.043], [3.98, 4.497, 8.498], [5.157, 0.792, 7.851], [2.085, 5.114, 9.995], [7.091, 0.118, 10.938], [3.873, 1.486, 10.922], [7.414, 4.981, 6.957], [7.76, 9.172, 10.788], [8.902, 8.884, 11.896], [7.568, 6.522, 20.37], [0.644, 7.576, 18.965], [7.523, 1.057, 20.474], [10.291, 0.604, 16.182], [9.331, 10.48, 20.549], [9.443, 2.591, 20.925], [6.228, 3.598, 16.992], [2.45, 2.3, 17.326], [8.298, 6.354, 16.147], [10.447, 2.144, 18.684], [2.391, 9.519, 24.527], [5.876, 7.692, 20.894], [2.389, 2.835, 23.002], [2.53, 3.612, 18.837], [5.888, 8.084, 23.008], [8.869, 1.624, 17.302], [4.139, 6.68, 22.522], [5.876, 0.028, 20.386], [9.39, 9.515, 24.532], [7.638, 9.202, 22.715], [2.388, 1.459, 24.474], [9.277, 7.843, 20.882], [3.999, 5.037, 18.168], [4.141, 0.17, 24.099], [2.308, 9.002, 19.268], [9.371, 3.87, 19.276], [2.389, 6.709, 24.477], [0.639, 9.202, 22.712], [0.642, 6.682, 22.521], [8.325, 9.054, 14.424], [0.639, 3.952, 22.709], [5.889, 2.836, 23.002], [7.64, 0.168, 24.1], [2.387, 4.267, 24.528], [7.637, 6.682, 22.521], [7.86, 1.782, 15.628], [4.138, 1.431, 22.518], [7.64, 5.419, 24.101], [0.642, 1.43, 22.516], [9.389, 2.835, 23.002], [5.199, 6.998, 16.596], [5.89, 4.264, 24.531], [3.692, 10.367, 18.69], [4.139, 5.419, 24.103], [7.64, 1.431, 22.517], [9.351, 8.921, 19.164], [0.64, 5.418, 24.1], [9.39, 6.706, 24.475], [0.529, 1.172, 20.387], [4.14, 3.953, 22.714], [3.667, 7.502, 18.668], [9.389, 8.085, 23.006], [9.968, 8.578, 16.939], [4.142, 9.205, 22.71], [9.389, 1.455, 24.47], [5.303, 0.3, 16.395], [2.39, 8.085, 23.005], [4.191, 1.052, 20.389], [0.64, 0.17, 24.098], [4.324, 2.564, 19.058], [4.215, 6.501, 20.449], [5.729, 5.241, 20.346], [5.889, 9.513, 24.536], [2.413, 7.792, 20.9], [9.39, 4.265, 24.529], [2.178, 2.542, 20.572], [6.021, 3.735, 18.991], [8.222, 10.389, 18.163], [0.807, 6.226, 20.472], [5.89, 1.453, 24.469], [7.64, 3.953, 22.712], [5.886, 6.704, 24.477], [8.76, 6.593, 13.299], [0.704, 4.82, 18.718], [7.704, 2.399, 18.926], [9.104, 0.92, 13.889], [2.258, 10.462, 20.68], [5.478, 5.981, 12.914], [0.034, 6.222, 16.803], [4.599, 7.904, 13.674], [7.71, 5.002, 18.955], [7.035, 8.448, 16.479], [7.65, 4.49, 15.836], [2.035, 9.521, 16.611], [3.181, 0.864, 14.828], [0.627, 10.149, 18.604], [5.53, 2.168, 14.997], [9.503, 5.346, 20.664], [6.021, 2.557, 20.877], [2.629, 7.851, 14.312], [2.57, 5.223, 20.447], [7.812, 7.723, 18.725], [3.409, 0.617, 16.842]]}, "structure_after_r2SCAN": {"cell_angstrom": [10.5, 10.5, 30.0], "elements": "Si Si O O O Si O Si Si O O Si O O Si O O O O O O Si O O Si Si Si Si O O O Si O O O O Si O Si O O O O O Si O O O Si O O Si O Si O O Si O O O Si O Si O O O O O Si O Si O Hf O Hf O O O O O O O O O Hf Hf Hf Hf O O O O O O O Hf Hf Hf O O O O O Hf Hf O O O O Hf O Hf O O O Hf O Hf Hf O Hf O O Hf O O O O Hf Hf Hf O Hf O O O O O Hf O Hf O O O O O O Pm O Pm Pm O O Pm Sn O O O Pm O O Pm O O Sn", "tags": "110100111011100001001011010000100110001000000011011111000101111100111011111111111121212121222112112221222221222212122122121212212121112121111222111111111111111111111", "positions_angstrom": [[3.466, 6.012, 17.226], [5.684, 7.476, 9.761], [6.332, 1.3, 5.464], [2.828, 5.438, 13.052], [5.314, 8.679, 8.671], [4.929, 1.329, 6.318], [5.142, 2.074, 11.357], [7.847, 4.075, 10.85], [1.995, 1.467, 13.638], [9.841, 3.925, 7.191], [6.593, 4.926, 11.308], [0.12, 9.327, 16.707], [9.221, 4.62, 11.58], [1.359, 10.039, 5.71], [8.41, 9.022, 7.658], [3.289, 8.158, 5.891], [5.456, 6.79, 6.687], [8.639, 3.923, 14.134], [3.045, 9.826, 7.904], [9.927, 9.384, 7.229], [4.4, 6.575, 10.306], [8.284, 3.799, 7.653], [2.933, 2.537, 10.078], [2.853, 1.122, 12.274], [10.483, 0.13, 6.356], [9.082, 8.062, 13.399], [7.74, 1.018, 6.238], [6.879, 6.454, 7.382], [4.402, 2.863, 6.398], [0.426, 1.409, 7.226], [1.214, 3.566, 11.791], [3.821, 6.833, 6.67], [3.861, 0.31, 5.627], [6.644, 0.954, 13.18], [5.837, 4.024, 14.332], [8.003, 7.577, 7.053], [0.567, 2.962, 7.617], [3.082, 6.84, 8.148], [1.663, 3.538, 10.257], [7.867, 2.301, 7.225], [8.279, 9.181, 9.25], [9.19, 0.723, 5.485], [6.716, 6.516, 9.001], [3.444, 5.372, 6.043], [4.472, 10.071, 8.677], [1.948, 3.514, 7.043], [0.471, 1.104, 13.492], [4.042, 0.052, 10.159], [2.856, 9.693, 6.273], [2.118, 6.105, 16.273], [7.764, 2.521, 11.385], [3.37, 5.76, 9.302], [6.476, 8.122, 11.004], [9.282, 5.008, 13.151], [8.104, 3.951, 9.244], [0.556, 2.949, 9.235], [3.469, 4.04, 6.993], [0.357, 5.11, 13.732], [7.447, 10.14, 7.02], [0.139, 8.207, 13.737], [6.608, 1.449, 11.662], [8.834, 3.408, 17.001], [1.688, 4.315, 13.154], [2.226, 3.067, 14.048], [3.98, 4.497, 8.498], [5.157, 0.792, 7.851], [2.077, 5.12, 10.008], [6.97, 0.163, 10.755], [3.71, 1.427, 10.958], [7.414, 4.981, 6.957], [7.679, 9.221, 10.761], [8.748, 8.999, 11.979], [7.104, 6.032, 20.229], [0.191, 7.065, 18.832], [7.046, 0.577, 20.366], [9.906, 0.111, 16.046], [8.852, 9.988, 20.308], [8.951, 2.073, 20.802], [5.808, 3.178, 16.826], [1.93, 1.845, 17.244], [7.925, 5.914, 16.054], [10.0, 1.651, 18.573], [1.91, 8.987, 24.402], [5.409, 7.175, 20.769], [1.908, 2.302, 22.877], [2.063, 3.134, 18.741], [5.408, 7.551, 22.883], [8.493, 1.105, 17.198], [3.658, 6.148, 22.397], [5.416, -0.476, 20.236], [8.91, 8.983, 24.407], [7.158, 8.67, 22.59], [1.908, 0.926, 24.349], [8.8, 7.362, 20.738], [3.505, 4.549, 18.021], [3.66, -0.363, 23.974], [1.863, 8.51, 19.139], [8.918, 3.391, 19.154], [1.909, 6.177, 24.352], [0.158, 8.67, 22.587], [0.161, 6.149, 22.396], [8.09, 8.811, 14.455], [0.158, 3.42, 22.584], [5.408, 2.303, 22.877], [7.16, -0.364, 23.975], [1.906, 3.735, 24.404], [7.157, 6.15, 22.396], [7.596, 1.586, 15.515], [3.657, 0.899, 22.393], [7.159, 4.886, 23.976], [0.161, 0.898, 22.391], [8.909, 2.302, 22.877], [4.836, 6.536, 16.605], [5.41, 3.731, 24.406], [3.216, 9.905, 18.546], [3.658, 4.886, 23.978], [7.16, 0.898, 22.392], [8.924, 8.401, 18.972], [0.159, 4.886, 23.975], [8.909, 6.173, 24.35], [0.073, 0.664, 20.262], [3.659, 3.421, 22.589], [3.192, 7.006, 18.564], [8.909, 7.552, 22.881], [9.694, 8.0, 16.728], [3.662, 8.673, 22.586], [8.909, 0.922, 24.346], [4.938, 0.105, 16.383], [1.91, 7.553, 22.88], [3.731, 0.55, 20.254], [0.16, -0.363, 23.973], [3.854, 2.083, 18.948], [3.748, 5.983, 20.328], [5.242, 4.725, 20.181], [5.408, 8.98, 24.411], [1.934, 7.288, 20.781], [8.909, 3.733, 24.404], [1.701, 2.034, 20.467], [5.567, 3.228, 18.81], [7.839, 9.783, 17.801], [0.358, 5.729, 20.348], [5.41, 0.921, 24.344], [7.159, 3.421, 22.587], [5.406, 6.172, 24.352], [8.624, 6.505, 13.232], [0.269, 4.354, 18.609], [7.25, 1.856, 18.76], [8.873, 0.53, 13.894], [1.784, 9.946, 20.563], [5.186, 5.66, 12.929], [-0.335, 5.685, 16.704], [4.486, 7.54, 13.885], [7.242, 4.48, 18.873], [6.734, 7.868, 16.34], [7.325, 4.02, 15.708], [1.706, 9.121, 16.345], [2.943, 0.709, 14.727], [0.229, 9.625, 18.394], [5.295, 1.744, 14.871], [9.051, 4.856, 20.541], [5.559, 2.043, 20.749], [2.391, 7.47, 14.34], [2.116, 4.711, 20.364], [7.387, 7.205, 18.565], [3.023, 0.275, 16.721]]}, "notes_on_the_results": {"known_limit": "Where our DFT code holds a lanthanide's 4f shell in the core, it uses pslibrary's PAW files with an added f projector. That projector was set by agreement with VASP, so a repeat in VASP isn't wholly independent. "}, "run_times": ["melt and quench of 2 cells with the learned potential PET-MAD, 64 runs (165 atoms): 2,199 to 6,314 s each on 4 vCPUs (AMD EPYC, Intel Xeon).", "r²SCAN relaxation in our DFT code, 126 runs (165 atoms): 157 to 1,215 s each on 16 vCPUs (AMD EPYC, Intel Xeon).", "HSE06 single point in our DFT code, 4 runs (165 atoms): 413 to 1,012 s each on 16 vCPUs (AMD EPYC, Intel Xeon)."]}